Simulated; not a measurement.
{"material": "Pbcn W₂C(010) on P6₃/mmc C(0001)", "family": "joints between two conductors", "design": {"substrate": "C P6_3/mmc", "film": "W2C", "fit": 1}, "method": "One abrupt interface between two stoichiometric slabs in vacuum, at 0 K, with the film strained to the substrate. Indices are on the axes of each space group's standard setting. Each crystal was relaxed beforehand in r²SCAN+rVV10 in VASP. The learned potential PET-MAD ranked its faces and endings, and with D3 chose the arrangement, and but for magnetic metals and some other magnets set the film's thinning and inner displacements and each slab's far face, which DFT holds as they are. r²SCAN+rVV10 in our DFT code (PAW, 480 eV, dipole correction) relaxed up to 6 Å on each side of the interface, and the same atoms of each slab alone, for up to three pairs of endings. The values are those of the pair with the highest work of separation less the cost of its two cuts, which is the potential's less what the bare slabs gain in DFT.", "check_against_measurements": {"summary": "The works were compared with published values for 30 pairs. The 6 pairs of solid elements, whose values rest on estimated surface energies, were 0.27 J/m² off (root mean square), but the 24 of a metal on a carbide, nitride or boride, mostly measured as liquid drops and then raised by 28% (the median by which the solid metals' calculated surface energies exceed their liquids' measured surface tensions), were 1.3 J/m² too high on average, and their differences hardly beat predicting none (1.15 against 1.26 J/m²). The work functions of 41 faces, nearly all of elements, were 0.31 eV off, and 0.11 eV too low on average. Works between other compounds, and the distance, are unchecked. About a fifth of the library was added after this comparison: most of its magnets, ordered alloys and semimetals, every crystal of over 24 atoms, and those with Pr, Nd or a noble gas.", "properties": {"work of separation": {"bar": "missed, with an error in a change of 1.18 J/m², against a bar of 0.45 and 1.44 for predicting no change", "least_change_taken_as_resolved": "1.45 J/m²"}, "contact potential": {"bar": "missed, with an error in a change of 0.41 eV, against a bar of 0.30 and 0.82 for predicting no change", "least_change_taken_as_resolved": "0.45 eV"}}}, "warnings": ["Nothing tests how far the two crystals would react in time, or whether this interface could be grown. Other faces, endings or oxygen contents can give very different values."], "caution": "Some of these results are doubtful; see the notes after them.", "substrate": {"formula": "C", "space_group": "P6_3/mmc", "lattice_lengths_A": [2.456, 2.456, 6.64], "face": "(0001)", "cells_in_the_ending": 1, "outer_planes_before_relaxing": "C₂, C₂ at 3.3 Å", "bare_work_function_eV": 4.3}, "film": {"formula": "W2C", "space_group": "Pbcn", "lattice_lengths_A": [4.705, 6.063, 5.194], "face": "(010)", "cells_in_the_ending": 1, "outer_planes_before_relaxing": "W₂C, W₂C at 1.5 Å", "on_the_relaxed_bare_face": "each element's outermost atom lies at a depth of 0.0 Å for C and 0.3 Å for W", "note": "The lattice lengths are the unstrained crystal's, and the bare levels the strained film's.", "bare_work_function_eV": 4.45}, "fit": "4 cells of W₂C(010) on 19 of C(0001), with [20-1] along [7-810], in 99.3 Å² and 248 atoms; the film is strained by +3.0% and −1.5% in the plane and −0.5% along its normal", "values": {"work_of_separation_J_per_m2": 0.8, "shortest_distance_across_A": 2.48, "contact_potential_eV": 0.16}, "standard_errors": {"work_of_separation_J_per_m2": 0.01, "contact_potential_eV": 0.21, "shortest_distance_across_A": 0.09}, "definitions": {"work_of_separation_J_per_m2": "The energy to part the interface into two relaxed slabs, with the film still strained.", "shortest_distance_across_A": "The shortest distance between an atom of the substrate and one of the film.", "contact_potential_eV": "The film's work function less the substrate's, on the bare faces that join.", "standard_errors": "Rough allowances for tied endings, a field in a slab, charge in r²SCAN's bands or a semimetal's gap on the k-mesh. They aren't statistical, and leave out the method's own error."}, "search": ["the learned potential PET-MAD, with D3's dispersion, relaxed 32 placings of 2 pairs of endings, and has a work of separation of 0.79 J/m² for this one", "C ends, before relaxing and in one cell of its face, in C₂, C₂ at 3.3 Å", "W₂C ends, before relaxing and in one cell of its face, in W₂C, W₂C at 1.5 Å"], "other_endings": ["in the same DFT with W₂C ending in W₂C, W₂C at 1.6 Å, which ranks 0.00 J/m² behind: contact potential +0.48 eV and work of separation 0.83 J/m², with a bare work function of 4.78 eV for W₂C and W–C nearest across (its joined cell's furthest atom, of C, moved 0.33 Å)", "another pair of endings ties with the first, in this ranking or in the potential's alone, so its values could have come first"], "bonding": "shortest distance across 2.48 Å (W–C, the film's atom first); contacts within 1.17 times their covalent radii and 0.7 Å of both atoms' shortest: W–C 15.1 per nm² at 2.48–2.76 Å", "structure": {"cell_A": [[-1.228, -10.635, 0.0], [8.596, -6.381, 0.0], [0.0, 0.0, 38.4]], "symbols": "C C C C C C C C C C C C C C C C C C C C C C C C C C C C C C C C C C C C C C C C C C C C C C C C C C C C C C C C C C C C C C C C C C C C C C C C C C C C C C C C C C C C C C C C C C C C C C C C C C C C C C C C C C C C C C C C C C C C C C C C C C C C C C C C C C C C C C C C C C C C C C C C C C C C C C C C W W C C W W W W C C W W W W C C W W W W C C W W W W C C W W W W C C W W W W C C W W W W C C W W W W C C W W W W C C W W W W C C W W W W C C W W W W C C W W W W C C W W W W C C W W W W C C W W", "substrate_atoms": 152, "positions_from_the_learned_potential_A": [[2.44, -12.77, 7.52], [2.44, -11.35, 7.52], [2.45, -12.76, 11.03], [3.68, -12.06, 11.03], [2.47, -12.77, 14.51], [2.47, -11.35, 14.51], [2.42, -12.82, 17.99], [3.66, -12.11, 17.84], [1.21, -10.64, 7.52], [1.21, -9.22, 7.52], [1.22, -10.64, 11.03], [2.45, -9.93, 11.03], [1.24, -10.64, 14.49], [1.24, -9.23, 14.51], [1.19, -10.7, 17.82], [2.42, -9.99, 17.96], [-0.02, -8.51, 7.52], [-0.02, -7.09, 7.52], [-0.01, -8.51, 11.03], [1.22, -7.8, 11.03], [0.01, -8.52, 14.5], [0.01, -7.1, 14.5], [-0.01, -8.57, 17.83], [1.2, -7.86, 17.88], [6.12, -14.89, 7.52], [6.12, -13.48, 7.52], [6.13, -14.89, 11.03], [7.36, -14.18, 11.03], [6.15, -14.91, 14.5], [6.15, -13.48, 14.5], [6.11, -14.94, 17.9], [7.35, -14.24, 17.94], [4.89, -12.77, 7.52], [4.89, -11.35, 7.52], [4.91, -12.76, 11.03], [6.13, -12.06, 11.03], [4.92, -12.77, 14.5], [4.93, -11.35, 14.5], [4.88, -12.82, 17.75], [6.1, -12.11, 17.87], [3.66, -10.64, 7.52], [3.66, -9.22, 7.52], [3.68, -10.64, 11.03], [4.91, -9.93, 11.03], [3.7, -10.65, 14.51], [3.7, -9.23, 14.51], [3.66, -10.7, 17.98], [4.9, -9.99, 17.99], [2.44, -8.51, 7.52], [2.44, -7.09, 7.52], [2.45, -8.51, 11.03], [3.68, -7.8, 11.03], [2.47, -8.52, 14.51], [2.47, -7.1, 14.51], [2.44, -8.56, 17.88], [3.65, -7.85, 17.85], [1.21, -6.39, 7.52], [1.21, -4.97, 7.52], [1.22, -6.38, 11.03], [2.45, -5.67, 11.03], [1.24, -6.39, 14.51], [1.24, -4.97, 14.51], [1.21, -6.44, 17.96], [2.44, -5.73, 17.82], [-0.02, -4.26, 7.52], [-0.02, -2.84, 7.52], [-0.01, -4.26, 11.03], [1.22, -3.55, 11.03], [0.01, -4.27, 14.5], [0.01, -2.85, 14.5], [-0.03, -4.31, 17.87], [1.2, -3.62, 18.0], [7.35, -12.77, 7.52], [7.35, -11.35, 7.52], [7.36, -12.76, 11.03], [-0.01, -5.67, 11.03], [7.38, -12.77, 14.51], [7.38, -11.35, 14.5], [7.33, -12.82, 17.99], [-0.02, -5.72, 18.01], [6.12, -10.64, 7.52], [6.12, -9.22, 7.52], [6.13, -10.64, 11.03], [7.36, -9.93, 11.03], [6.16, -10.64, 14.5], [6.15, -9.23, 14.5], [6.12, -10.69, 17.85], [7.35, -9.99, 17.75], [4.89, -8.51, 7.52], [4.89, -7.09, 7.52], [4.91, -8.51, 11.03], [6.13, -7.8, 11.03], [4.92, -8.52, 14.52], [4.92, -7.1, 14.51], [4.89, -8.56, 17.95], [6.12, -7.86, 17.9], [3.66, -6.39, 7.52], [3.66, -4.97, 7.52], [3.68, -6.38, 11.03], [4.91, -5.67, 11.03], [3.69, -6.39, 14.51], [3.7, -4.97, 14.51], [3.66, -6.45, 17.8], [4.88, -5.73, 17.97], [2.44, -4.26, 7.52], [2.44, -2.84, 7.52], [2.45, -4.26, 11.03], [3.68, -3.55, 11.03], [2.47, -4.26, 14.51], [2.47, -2.84, 14.51], [2.44, -4.33, 17.94], [3.67, -3.61, 18.0], [1.21, -2.13, 7.52], [-0.02, -11.35, 7.52], [1.22, -2.13, 11.03], [1.22, -12.06, 11.03], [1.24, -2.14, 14.51], [0.01, -11.35, 14.51], [1.19, -2.19, 18.0], [1.19, -12.1, 17.94], [8.58, -6.39, 7.52], [7.35, -15.6, 7.52], [8.59, -6.38, 11.03], [-0.01, -9.93, 11.03], [-1.21, -10.64, 14.51], [7.38, -15.61, 14.51], [8.58, -6.44, 17.98], [-0.02, -9.98, 17.79], [7.35, -8.51, 7.52], [7.35, -7.09, 7.52], [7.36, -8.51, 11.03], [-0.01, -1.42, 11.03], [7.38, -8.52, 14.51], [7.38, -7.1, 14.51], [7.34, -8.57, 17.78], [-0.04, -1.48, 17.91], [6.12, -6.39, 7.52], [6.12, -4.97, 7.52], [6.13, -6.38, 11.03], [7.36, -5.67, 11.03], [6.16, -6.39, 14.51], [6.15, -4.97, 14.51], [6.1, -6.44, 18.07], [7.36, -5.72, 18.06], [4.89, -4.26, 7.52], [3.66, -13.48, 7.52], [4.91, -4.26, 11.03], [4.91, -14.18, 11.03], [4.93, -4.26, 14.51], [3.69, -13.48, 14.51], [4.9, -4.31, 17.91], [4.89, -14.24, 17.79], [4.9, -14.75, 30.56], [2.96, -4.78, 30.55], [6.7, -6.04, 30.88], [4.55, -4.45, 29.32], [5.2, -6.5, 29.35], [6.97, -16.22, 29.35], [3.17, -4.81, 27.74], [4.69, -14.71, 27.74], [5.31, -7.9, 27.76], [3.16, -6.31, 26.28], [6.86, -16.32, 26.29], [5.3, -6.4, 26.29], [4.76, -14.66, 24.73], [3.11, -4.87, 24.74], [6.7, -6.04, 24.74], [4.55, -4.45, 23.27], [5.26, -6.49, 23.3], [6.9, -16.23, 23.29], [3.14, -4.72, 21.72], [4.72, -14.83, 21.7], [5.31, -7.89, 21.67], [3.14, -6.31, 20.37], [7.0, -16.44, 20.37], [5.17, -6.29, 20.37], [0.6, -11.56, 30.56], [7.26, -7.97, 30.55], [2.4, -2.85, 30.88], [0.25, -1.26, 29.32], [0.9, -3.31, 29.35], [2.67, -13.03, 29.35], [7.47, -8.0, 27.74], [0.4, -11.52, 27.74], [1.01, -4.71, 27.76], [7.46, -9.5, 26.28], [2.56, -13.13, 26.29], [1.0, -3.21, 26.29], [0.46, -11.47, 24.74], [7.4, -8.06, 24.73], [2.4, -2.85, 24.75], [0.24, -1.25, 23.27], [0.95, -3.29, 23.3], [2.61, -13.05, 23.3], [7.44, -7.89, 21.7], [0.42, -11.62, 21.72], [1.01, -4.7, 21.69], [7.46, -9.49, 20.32], [2.68, -13.25, 20.41], [0.88, -3.1, 20.4], [3.37, -7.84, 30.56], [0.2, -8.5, 30.55], [3.93, -9.77, 30.88], [1.78, -8.17, 29.32], [2.44, -10.22, 29.35], [5.43, -9.31, 29.35], [0.41, -8.54, 27.74], [3.16, -7.8, 27.74], [2.55, -11.62, 27.76], [0.4, -10.03, 26.28], [5.33, -9.4, 26.29], [2.54, -10.12, 26.29], [3.22, -7.75, 24.73], [0.34, -8.59, 24.73], [3.94, -9.76, 24.75], [1.78, -8.17, 23.27], [2.5, -10.21, 23.31], [5.37, -9.32, 23.29], [0.38, -8.42, 21.7], [3.18, -7.91, 21.71], [2.56, -11.64, 21.69], [0.44, -10.03, 20.37], [5.42, -9.5, 20.4], [2.45, -10.04, 20.42], [7.67, -11.03, 30.56], [4.5, -11.69, 30.55], [-0.36, -6.57, 30.88], [6.08, -11.36, 29.32], [6.73, -13.42, 29.35], [1.13, -6.12, 29.35], [4.7, -11.73, 27.74], [7.46, -10.99, 27.74], [6.85, -14.81, 27.76], [4.7, -13.22, 26.28], [1.03, -6.21, 26.29], [6.84, -13.31, 26.29], [7.52, -10.94, 24.73], [4.64, -11.78, 24.73], [-0.37, -6.57, 24.75], [6.08, -11.36, 23.27], [6.79, -13.4, 23.28], [1.07, -6.12, 23.31], [4.69, -11.65, 21.7], [7.46, -11.07, 21.7], [6.85, -14.83, 21.65], [4.7, -13.24, 20.32], [1.12, -6.3, 20.42], [6.73, -13.21, 20.39]], "relaxed_positions_A": [[2.44, -12.77, 7.52], [2.44, -11.35, 7.52], [2.45, -12.76, 11.03], [3.68, -12.06, 11.03], [2.41, -12.77, 14.38], [2.41, -11.35, 14.38], [2.45, -12.83, 17.76], [3.68, -12.12, 17.67], [1.21, -10.64, 7.52], [1.21, -9.22, 7.52], [1.22, -10.64, 11.03], [2.45, -9.93, 11.03], [1.18, -10.64, 14.37], [1.18, -9.23, 14.37], [1.21, -10.72, 17.62], [2.44, -10.0, 17.76], [-0.02, -8.51, 7.52], [-0.02, -7.09, 7.52], [-0.01, -8.51, 11.03], [1.22, -7.8, 11.03], [-0.05, -8.52, 14.37], [-0.05, -7.1, 14.37], [0.0, -8.59, 17.63], [1.21, -7.88, 17.68], [6.12, -14.89, 7.52], [6.12, -13.48, 7.52], [6.13, -14.89, 11.03], [7.36, -14.18, 11.03], [6.09, -14.9, 14.37], [6.09, -13.48, 14.37], [6.12, -14.96, 17.71], [7.36, -14.27, 17.73], [4.89, -12.77, 7.52], [4.89, -11.35, 7.52], [4.91, -12.76, 11.03], [6.13, -12.06, 11.03], [4.87, -12.77, 14.37], [4.86, -11.36, 14.37], [4.9, -12.83, 17.56], [6.12, -12.14, 17.7], [3.66, -10.64, 7.52], [3.66, -9.22, 7.52], [3.68, -10.64, 11.03], [4.91, -9.93, 11.03], [3.63, -10.64, 14.38], [3.64, -9.23, 14.38], [3.68, -10.71, 17.81], [4.92, -10.0, 17.81], [2.44, -8.51, 7.52], [2.44, -7.09, 7.52], [2.45, -8.51, 11.03], [3.68, -7.8, 11.03], [2.41, -8.52, 14.37], [2.41, -7.1, 14.37], [2.45, -8.57, 17.69], [3.67, -7.87, 17.64], [1.21, -6.39, 7.52], [1.21, -4.97, 7.52], [1.22, -6.38, 11.03], [2.45, -5.67, 11.03], [1.18, -6.39, 14.38], [1.18, -4.97, 14.38], [1.23, -6.45, 17.76], [2.46, -5.74, 17.61], [-0.02, -4.26, 7.52], [-0.02, -2.84, 7.52], [-0.01, -4.26, 11.03], [1.22, -3.55, 11.03], [-0.05, -4.26, 14.37], [-0.05, -2.85, 14.37], [-0.02, -4.33, 17.69], [1.22, -3.63, 17.77], [7.35, -12.77, 7.52], [7.35, -11.35, 7.52], [7.36, -12.76, 11.03], [-0.01, -5.67, 11.03], [7.32, -12.77, 14.37], [7.32, -11.35, 14.37], [7.35, -12.85, 17.83], [-0.0, -5.74, 17.85], [6.12, -10.64, 7.52], [6.12, -9.22, 7.52], [6.13, -10.64, 11.03], [7.36, -9.93, 11.03], [6.09, -10.65, 14.37], [6.09, -9.23, 14.37], [6.15, -10.71, 17.69], [7.36, -10.01, 17.56], [4.89, -8.51, 7.52], [4.89, -7.09, 7.52], [4.91, -8.51, 11.03], [6.13, -7.8, 11.03], [4.86, -8.52, 14.38], [4.87, -7.1, 14.38], [4.9, -8.58, 17.74], [6.14, -7.88, 17.71], [3.66, -6.39, 7.52], [3.66, -4.97, 7.52], [3.68, -6.38, 11.03], [4.91, -5.67, 11.03], [3.64, -6.39, 14.37], [3.64, -4.97, 14.37], [3.67, -6.46, 17.6], [4.9, -5.75, 17.77], [2.44, -4.26, 7.52], [2.44, -2.84, 7.52], [2.45, -4.26, 11.03], [3.68, -3.55, 11.03], [2.41, -4.26, 14.38], [2.41, -2.85, 14.38], [2.46, -4.34, 17.72], [3.68, -3.62, 17.77], [1.21, -2.13, 7.52], [-0.02, -11.35, 7.52], [1.22, -2.13, 11.03], [1.22, -12.06, 11.03], [1.18, -2.13, 14.38], [-0.05, -11.35, 14.37], [1.21, -2.2, 17.78], [1.21, -12.12, 17.73], [8.58, -6.39, 7.52], [7.35, -15.6, 7.52], [8.59, -6.38, 11.03], [-0.01, -9.93, 11.03], [-1.28, -10.64, 14.37], [7.32, -15.61, 14.37], [8.6, -6.45, 17.76], [-0.0, -10.0, 17.59], [7.35, -8.51, 7.52], [7.35, -7.09, 7.52], [7.36, -8.51, 11.03], [-0.01, -1.42, 11.03], [7.32, -8.52, 14.37], [7.32, -7.1, 14.37], [7.36, -8.58, 17.58], [-0.03, -1.5, 17.69], [6.12, -6.39, 7.52], [6.12, -4.97, 7.52], [6.13, -6.38, 11.03], [7.36, -5.67, 11.03], [6.09, -6.39, 14.38], [6.09, -4.97, 14.38], [6.13, -6.46, 17.89], [7.37, -5.74, 17.87], [4.89, -4.26, 7.52], [3.66, -13.48, 7.52], [4.91, -4.26, 11.03], [4.91, -14.18, 11.03], [4.86, -4.26, 14.37], [3.64, -13.48, 14.37], [4.92, -4.32, 17.69], [4.9, -14.26, 17.58], [4.91, -14.76, 30.4], [2.97, -4.79, 30.4], [6.7, -6.05, 30.73], [4.55, -4.46, 29.17], [5.21, -6.51, 29.2], [6.97, -16.23, 29.2], [3.18, -4.82, 27.59], [4.7, -14.72, 27.59], [5.32, -7.91, 27.61], [3.17, -6.32, 26.13], [6.87, -16.33, 26.14], [5.31, -6.41, 26.14], [4.76, -14.67, 24.58], [3.13, -4.87, 24.59], [6.7, -6.05, 24.59], [4.56, -4.45, 23.1], [5.29, -6.51, 23.12], [6.88, -16.22, 23.12], [3.17, -4.77, 21.55], [4.71, -14.78, 21.52], [5.32, -7.91, 21.48], [3.17, -6.32, 20.11], [6.98, -16.43, 20.23], [5.19, -6.31, 20.23], [0.61, -11.57, 30.4], [7.27, -7.98, 30.4], [2.41, -2.86, 30.73], [0.26, -1.27, 29.17], [0.91, -3.32, 29.2], [2.68, -13.04, 29.2], [7.48, -8.01, 27.59], [0.41, -11.53, 27.59], [1.02, -4.72, 27.61], [7.47, -9.51, 26.13], [2.57, -13.14, 26.14], [1.01, -3.22, 26.14], [0.45, -11.48, 24.59], [7.42, -8.06, 24.58], [2.41, -2.86, 24.58], [0.25, -1.27, 23.1], [0.99, -3.33, 23.12], [2.6, -13.03, 23.12], [7.47, -7.96, 21.52], [0.41, -11.58, 21.55], [1.03, -4.72, 21.49], [7.46, -9.5, 20.07], [2.71, -13.24, 20.23], [0.88, -3.12, 20.23], [3.38, -7.84, 30.4], [0.21, -8.51, 30.4], [3.94, -9.77, 30.73], [1.79, -8.18, 29.17], [2.44, -10.23, 29.2], [5.44, -9.31, 29.2], [0.42, -8.55, 27.59], [3.17, -7.81, 27.59], [2.56, -11.63, 27.61], [0.41, -10.04, 26.13], [5.34, -9.41, 26.14], [2.55, -10.13, 26.14], [3.22, -7.76, 24.59], [0.36, -8.59, 24.59], [3.94, -9.77, 24.58], [1.79, -8.18, 23.1], [2.51, -10.24, 23.14], [5.34, -9.3, 23.11], [0.4, -8.48, 21.53], [3.18, -7.87, 21.54], [2.56, -11.63, 21.49], [0.41, -10.03, 20.1], [5.44, -9.51, 20.21], [2.42, -10.04, 20.24], [7.67, -11.03, 30.4], [4.51, -11.7, 30.4], [-0.36, -6.58, 30.73], [6.09, -11.37, 29.17], [6.74, -13.42, 29.2], [1.14, -6.12, 29.2], [4.71, -11.74, 27.59], [7.47, -11.0, 27.59], [6.86, -14.82, 27.61], [4.71, -13.23, 26.13], [1.04, -6.22, 26.14], [6.84, -13.32, 26.14], [7.52, -10.95, 24.58], [4.67, -11.78, 24.58], [-0.36, -6.58, 24.58], [6.09, -11.37, 23.09], [6.83, -13.43, 23.11], [1.07, -6.12, 23.14], [4.71, -11.69, 21.53], [7.47, -11.05, 21.53], [6.86, -14.83, 21.48], [4.72, -13.23, 20.07], [1.16, -6.31, 20.24], [6.74, -13.23, 20.21]], "largest_force_eV_per_A": 0.156}, "notes_on_the_results": {"warnings": ["C has few states at its Fermi level, which its faces, strain or doping can therefore move, and it's calculated without spin–orbit coupling. On this k-mesh its slab shows a gap of 0.27 eV, within which that level is unsure, and the standard errors allow half of it."]}, "run_times": ["structure search with the learned potential PET-MAD and D3 (248 atoms): 1,216 s on 16 vCPUs (AMD EPYC).", "r²SCAN+rVV10 relaxation of a slab in our DFT code, 7 runs (96 to 248 atoms): 72 to 2,806 s each on 16 vCPUs (AMD EPYC, Intel Xeon).", "r²SCAN+rVV10 single point of a slab in our DFT code, 4 runs (96 to 248 atoms): 62 to 792 s each on 60 vCPUs (AMD EPYC, Intel Xeon).", "r²SCAN+rVV10 single point of a slab in our DFT code (152 atoms): 140 s on 16 vCPUs (AMD EPYC)."]}